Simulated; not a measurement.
{"formula": "Bi2ZnO4", "space_group": "C2/m", "property": "lattice thermal conductivity", "of": {"temperature_K": 600}, "method": {"name": "the phonons' Boltzmann equation with three-phonon, four-phonon and isotope scattering, and wave-like tunnelling between branches, on forces from r²SCAN+rVV10", "program": "The DFT code, phono3py 4.13 and FourPhonon 1.3, with our own scripts for the force constants", "known_error": "In our tests near 300 K, some in PBEsol, crystals that were too anharmonic for this method or had imaginary modes came out at 0.3 to 4 times the measured value."}, "notes": ["The crystal is taken as perfectly ordered, and any mixing of its elements on one kind of site, as in a solid solution, would usually lower the conductivity, and greatly if their masses differ widely.", "Wavevectors q are in the reciprocal axes of the conventional cell.", "The vibrations are calculated without spin–orbit coupling, which can shift them with such heavy atoms.", "The remaining notes are on the crystal's structure and ground state.", "The gap of an oxide of Zn, Cd, In or tetravalent Sn in r²SCAN+rVV10 is often half the real one."], "caution": "Some of these results are doubtful; see the notes after them.", "structure": {"cell": {"a": 10.231, "b": 3.401, "c": 6.598, "beta": 116.24}, "sites": [["Bi", "4i", 0.1994, 0, 0.7242], ["Zn", "2a", 0, 0, 0], ["O", "4i", 0.17, 0, 0.3027], ["O", "4i", 0.3763, 0, 0.0579]], "relaxed_in": "r²SCAN+rVV10", "starting_structure": "a calculated one from the Alexandria database"}, "values": {"conductivity_W_per_m_K": null}, "ground_state": {"method": "r²SCAN+rVV10", "program": "dft", "energy_above_hull_meV_per_atom": 57, "magnetic_order": "none"}, "notes_on_the_results": {"notes": ["The conductivity isn't settled, since at 600 K the calculated widths of its phonons are on average 43.1% of their frequencies, counting none as over 100%, and we trust this perturbation theory only up to 8%. Without four-phonon scattering, whose calculated rates are unsure once they are so high, the mean width would be 23.6%. The fitted force constants give no imaginary phonon.", "The solution itself came to 1.04 W/(m K), as a mean over directions. That and the figures below may be far off, and count as no values. In our tests, crystals that were too anharmonic mostly came out at 0.4 to 0.9 times their measured conductivities, but CuI at 4 times. The force constants were fitted to the forces in 206 randomly displaced supercells, with Born charges found by perturbation theory with r²SCAN.", "By direction, the solution came to 0.95 W/(m K) along a, 1.17 along b and 1.04 along c, and its principal values are 0.92, 1.04 and 1.17. The lowest lies 6° from the normal to b and c.", "The heat capacity is 2.69 MJ/(m³ K). In displacements as large as classical thermal motion's, the cubic forces are 22% of the harmonic ones. The strongest bonds set that figure, which says little of a loosely held atom. Over all the modes, most of which carry little heat, the phonons' widths are on average 43.1% of their frequencies, and would be 23.6% without four-phonon scattering. Four-phonon collisions make 37% of the scattering of those that carry the heat.", "Half of the heat is carried by phonons below 48 cm⁻¹, and nine tenths below 438, in a spectrum that reaches 581. Half is carried by free paths of over 0.86 nm, in modes that hold 1.8% of the heat capacity. Half is carried by phonons that are faster than 2.3 km/s, and half by those that live longer than 0.44 ps. These medians follow whichever modes still carry the heat, so more scattering can raise them.", "By frequency, in steps of 100 cm⁻¹ from zero, the shares of the heat are 63, 6, 9, 8, 8 and 5%. By branch, counted from the lowest at each wavevector, the first 6 carry 11, 28, 18, 3, 2 and 3%, and the other 15 together 34%.", "These are the 8 modes with the largest shares of the heat on this mesh of 1,530 wavevectors, each with its number of equivalent wavevectors, its frequency, speed and lifetime, and their joint share: branch 2 at q = (0, 0, 1/9), ×2, 14 cm⁻¹, 2.8 km/s, 31 ps, 5.9%; branch 3 at q = (0, 0, 1/9), ×2, 21 cm⁻¹, 3.6 km/s, 14 ps, 4.7%; branch 3 at q = (1/5, 0, 0), ×2, 27 cm⁻¹, 3.5 km/s, 6.1 ps, 2.1%; branch 3 at q = (1/5, 0, −1/9), ×2, 27 cm⁻¹, 3.8 km/s, 5.0 ps, 2.0%; branch 2 at q = (0, 1/17, 0), ×2, 11 cm⁻¹, 2.0 km/s, 20 ps, 1.9%; branch 2 at q = (1/5, 0, −1/9), ×2, 16 cm⁻¹, 2.7 km/s, 8.7 ps, 1.7%; branch 2 at q = (1/5, 1/17, 0), ×4, 22 cm⁻¹, 2.3 km/s, 7.5 ps, 1.7%; branch 2 at q = (1/5, 0, 0), ×2, 12 cm⁻¹, 2.2 km/s, 12 ps, 1.6%. The modes nearest Γ also stand for the longer waves that the mesh misses, so their shares, and those of the lowest frequencies, depend on the mesh. The four-phonon rates are sampled at random, so the lifetime and share of a mode that is scattered mostly that way can be far off.", "It would be 30% higher without four-phonon scattering, the same with one isotope of each element, and the same by relaxation times, which treat every collision as resisting the flow. Tunnelling between modes gives 63% of it, or 0.66 W/(m K), which is left out of the shares of the heat above. Our own correction for the longest sound waves, which phono3py's mesh samples poorly, gives 5% of the conductivity. In grains of 100 nm, whose walls scatter every phonon, it is 1.00 W/(m K), or 96% as much. That includes 0.66 W/(m K) of tunnelling, which was calculated again with the walls' scattering added to the modes' widths. Of the heat in those grains, tunnelling aside, half is carried below 58 cm⁻¹ and nine tenths below 448, and the lowest three branches carry 53%. With tunnelling, the conductivity within such a grain is 0.91 W/(m K) along a, 1.15 along b and 0.99 along c. Tunnelling isn't calculated again for the mean values without four-phonon scattering and with one isotope of each element, but is held at 0.66 W/(m K).", "By the fitted force constants, the lowest optical mode at Γ is 56 cm⁻¹, moving the atoms mostly along b, with 84% of its kinetic energy on Zn; and the lowest mode of the waves that double the cell, at q = (1, 0, 1/2), is 27 cm⁻¹, moving the atoms mostly along b, with 62% of its kinetic energy on Bi and 36% on Zn. Under 40 cm⁻¹ the fit can be off by tens of cm⁻¹, and can hide a weak instability. A mode can be low because its atoms are heavy, so these shares needn't show which atom is held most loosely.", "At 600 K its phonons are strongly damped. Heat then also shifts their frequencies, which is left out, and can change the value by a third or more.", "A separate calculation of its harmonic spectrum, by frozen waves, found no imaginary mode at its own wavevectors.", "The remaining notes are on the crystal's structure and ground state.", "The crystal's relaxation moved far from the starting structure.", "The crystal's relaxation began in space group C2/c with 14 atoms in the primitive cell, and ended within 0.03 Å of the higher symmetry of space group C2/m."]}, "run_times": {"this_property": ["Drawing of randomly displaced supercells: 1 s on 4 vCPUs (Intel Xeon).", "r²SCAN+rVV10 single point, 196 runs: from 7 s (21 atoms, 2×2×2 k-mesh) to 34 s (35 atoms, 8 k-points) on 4 vCPUs, summing to 46 min.", "r²SCAN+rVV10 single point, 14 runs (35 atoms): from 5 s to 13 s (both of those: 12 k-points) on 16 vCPUs (AMD EPYC), summing to 2.1 min.", "r²SCAN DFPT permittivity and Born charges with their ground state (7 atoms, 160 k-points, further k-points of its own for the field's response): 15 s on 4 vCPUs (AMD EPYC 9R45).", "phono3py and FourPhonon, phonon Boltzmann transport with three-phonon scattering and randomly sampled four-phonon processes, after a fit of force constants to given forces (7 atoms, 1,530 three-phonon q-points): 4.8 min on 16 vCPUs (AMD EPYC).", "Together these used 4.9 vCPU-hours."]}}